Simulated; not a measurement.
{"material": "amorphous SiO₂/largely crystalline HfO₂ with an oxide layer of 75% Sr and 25% Ca", "family": "dipole layers between amorphous silica and largely crystalline hafnia", "design": {"dopant": "Sr", "codopant": "Ca", "share": 25}, "added_cations_1e14_per_cm2": {"Ca": 1.81, "Sr": 5.44}, "method": "Learned potentials made this structure. NEP89 quenched the two films, and PET-MAD relaxed them, and then, with every mass set to 25 u, melted the middle of the stack at 5000 K, held it at 3200 K for 4.5 ps, cooled it to 1400 K in 9 ps and then to 100 K, and relaxed it. r²SCAN at 500 eV (PAW, Γ point, dipole correction) then relaxed it for up to 12 steps, towards 0.12 eV/Å. Atoms tagged 0 stayed where the potentials put them, and those tagged 2 moved as one body. The undoped stacks' and crystalline oxides' values were calculated beforehand in the DFT code, with the same PAW files. A threshold shift is the vacuum step of a blank, which is the same stack with a layer of HfO₂, less this stack's.", "check_against_measurements": "This method missed its check: for six elements, differences between mean shifts were 0.32 V off, where 0.25 was allowed and predicting no change gives 0.44. That supports a large change's direction, and not its size. The other quantities are unchecked. No measured shift was compared for Ca. Measured with Sr alone, in other stacks: the most negative of five caps of unknown dose (Kirsch et al., Applied Physics Letters, 2008), whose shifts were 0.25 to 0.6 V in size (Sivasubramani et al., VLSI Symposium 2007).", "limits": "There is no silicon channel, gate metal or fixed charge, and the layer was put at the interface by hand. The potentials have no explicit long-range electrostatics. PET-MAD's energies favour large dipoles more than r²SCAN's do, so it probably exaggerates differences between layers. The slab's free faces can set its gap. The melt's height is fixed by an assumed volume for each oxide, which the added thickness mostly repeats.", "note": "This is one small glass. Its step scatters from glass to glass by 0.6 to 1.2 V, depending on the layer, so only the mean of many is a prediction. A state's shares are as the DFT code divides it among the atoms, and another division would give other shares.", "zero_of_the_shifts": "The blank only adds HfO₂ to HfO₂, which should shift nothing, yet its vacuum step lies 0.26 ± 0.05 V from that of the stack with no layer, for an unknown cause. So the zero of these shifts is unsure by about that much, and those from the blank were mostly more negative than the measured ones.", "threshold_shift_of_all_cells_V": {"mean": -1.085, "standard_error": 0.088, "cells": 127, "mean_from_the_stack_with_no_layer": -0.816}, "r2SCAN": {"vacuum_step_hafnia_less_silica_eV": -0.792, "slab_gap_eV": 4.15, "highest_filled_state_shares": {"O": 0.94, "Si": 0.03, "Hf": 0.01, "Sr": 0.01, "Ca": 0.0}, "lowest_empty_state_shares": {"O": 0.61, "Si": 0.07, "Hf": 0.04, "Sr": 0.27, "Ca": 0.01}, "threshold_shift_V": -0.485, "largest_force_left_eV_per_angstrom": 0.092, "dopants": {"Ca": {"effective_coordination_number": 5.38, "oxygen_bond_angstrom": 2.361, "share_of_its_oxygens_on_Si": 0.55, "share_of_its_oxygens_on_Hf": 0.45}, "Sr": {"effective_coordination_number": 4.85, "oxygen_bond_angstrom": 2.494, "share_of_its_oxygens_on_Si": 0.64, "share_of_its_oxygens_on_Hf": 0.36}}, "Si_O_Si_bridges": 45, "oxygens_on_one_Si": 7, "O_O_bonds": 0}, "structure_from_the_learned_potentials": {"cell_angstrom": [10.5, 10.5, 29.0], "elements": "O O O O O O Si O Si Si Si O O O O O Si Si Si O O O O O O Si Si Si O O O Si O O O O Si O O O O Si O O O O Si Si O O Si Si O O Si O O O O O Si Si Si Si O O O Si O O O Si O O Hf O O Hf Hf Hf O O O Hf O O O O Hf O O O Hf O O Hf O O O O Hf O Hf O O Hf O O O O O O Hf Hf Hf O Hf Hf O O O Hf Hf O Hf O O O Hf O Hf O O O O O O O O Hf Hf O O Hf O O O Sr Sr Sr Sr O Ca O O Sr Sr O O Ca", "tags": "0100011001001011101011011001110111101000011011110111000011000001101010102222111211211221221221212221112212222111221111111222111212112121212222111111111111111111", "positions_angstrom": [[2.609, 7.785, 8.416], [2.642, 3.611, 11.788], [5.663, 5.964, 8.633], [4.306, 8.141, 6.468], [8.296, 1.01, 6.304], [6.093, 5.828, 11.793], [10.468, 10.214, 12.559], [8.242, 5.737, 7.628], [5.286, 4.387, 8.567], [8.445, 2.534, 11.307], [10.488, 8.053, 6.582], [6.395, 3.799, 7.557], [3.854, 1.351, 12.92], [2.153, 3.563, 5.848], [5.002, 4.022, 10.128], [1.526, 9.922, 9.097], [3.486, 2.997, 12.938], [8.825, 5.439, 6.141], [1.284, 8.298, 9.216], [3.838, 4.085, 7.905], [4.936, 0.799, 10.553], [9.393, 3.358, 12.396], [0.274, 1.742, 6.137], [7.154, 3.479, 11.251], [6.015, 10.284, 12.769], [6.728, 1.001, 6.634], [0.624, 3.317, 6.382], [2.697, 8.664, 13.16], [7.738, 6.899, 9.899], [10.374, 0.003, 10.961], [6.477, 1.127, 8.262], [5.885, 0.116, 9.415], [8.725, 5.91, 12.048], [7.062, 9.886, 10.306], [5.037, 3.713, 12.867], [6.797, 8.0, 7.652], [0.158, 3.293, 9.463], [1.538, 8.068, 6.064], [9.853, 0.628, 8.332], [2.889, 5.972, 6.392], [6.051, 10.086, 6.21], [10.015, 4.844, 11.98], [1.101, 2.004, 9.764], [4.785, 4.361, 5.488], [3.554, 9.425, 11.933], [0.219, 4.607, 10.472], [4.562, 0.195, 12.016], [0.457, 0.522, 9.542], [9.567, 6.902, 5.844], [9.151, 2.715, 9.845], [7.482, 9.91, 11.936], [7.44, 6.736, 11.458], [9.976, 4.324, 5.812], [4.895, 9.647, 8.532], [7.15, 6.618, 8.445], [6.222, 2.207, 5.651], [2.959, 7.068, 13.153], [1.151, 7.675, 10.639], [7.487, 4.775, 5.378], [0.604, 3.731, 7.936], [3.409, 4.463, 6.371], [5.507, 8.925, 7.214], [6.265, 3.812, 5.937], [5.796, 4.231, 11.53], [0.506, 5.44, 13.034], [0.049, 7.833, 8.233], [8.007, 1.121, 11.902], [2.859, 7.511, 6.832], [7.194, 8.136, 12.198], [9.984, 9.557, 6.233], [8.932, 9.597, 12.871], [9.77, 0.587, 6.725], [8.914, 3.775, 21.607], [1.922, 9.026, 21.614], [7.165, 10.44, 22.093], [3.665, 1.38, 23.622], [0.153, 5.07, 19.979], [3.663, 0.744, 18.156], [1.713, 3.796, 19.45], [5.416, 2.527, 23.195], [1.762, 4.896, 17.839], [7.035, 1.482, 16.221], [3.67, 9.071, 23.573], [0.365, 0.95, 18.193], [3.721, 7.57, 19.688], [1.918, 6.304, 21.805], [7.168, 6.63, 23.617], [8.984, 7.778, 17.608], [7.166, 5.189, 22.091], [1.917, 3.776, 21.61], [8.923, 0.095, 18.076], [5.42, 3.773, 21.609], [3.666, 10.439, 22.096], [5.276, 7.49, 17.632], [8.916, 9.024, 21.611], [7.233, 6.577, 17.548], [0.168, 6.63, 23.619], [5.415, 1.052, 21.807], [7.167, 1.381, 23.617], [0.213, 10.216, 19.959], [0.155, 6.43, 17.781], [2.034, 7.409, 17.829], [8.916, 2.527, 23.192], [3.668, 3.822, 23.567], [3.715, 10.141, 19.935], [1.919, 7.775, 23.197], [1.917, 1.054, 21.806], [0.166, 1.382, 23.62], [3.668, 6.628, 23.618], [5.095, 2.183, 18.481], [0.233, 6.366, 15.854], [3.686, 4.704, 19.73], [0.167, 10.441, 22.095], [3.667, 5.189, 22.091], [8.94, 8.923, 19.38], [7.198, 6.826, 15.594], [5.634, 3.828, 19.478], [3.656, 6.195, 17.976], [7.18, 5.043, 20.047], [1.927, 10.082, 17.925], [2.249, 2.035, 18.734], [5.418, 7.776, 23.193], [1.917, 2.527, 23.195], [0.166, 9.072, 23.57], [5.423, 8.712, 19.433], [5.487, 10.111, 17.875], [3.833, 1.16, 16.236], [8.917, 1.051, 21.805], [1.944, 8.705, 19.465], [5.415, 9.024, 21.608], [7.053, 0.974, 18.179], [7.112, 10.22, 19.94], [5.418, 6.301, 21.802], [0.338, 1.476, 16.317], [7.164, 9.073, 23.567], [8.85, 5.162, 17.839], [7.167, 3.824, 23.569], [10.367, 2.672, 19.123], [0.164, 3.823, 23.566], [0.166, 5.191, 22.092], [8.917, 7.776, 23.196], [8.918, 6.303, 21.805], [0.142, 7.735, 19.512], [8.903, 4.027, 19.489], [3.387, 9.27, 14.503], [7.198, 7.725, 19.372], [1.076, 9.081, 13.073], [4.881, 3.35, 16.043], [5.009, 6.996, 14.584], [2.515, 5.845, 11.031], [5.469, 10.276, 15.353], [7.448, 2.642, 19.2], [2.057, 0.918, 14.901], [3.792, 5.644, 16.037], [2.94, 3.205, 14.44], [9.3, 7.293, 14.28], [9.124, 1.993, 14.835], [0.262, 0.984, 13.459], [5.725, 4.933, 17.837], [1.888, 5.323, 14.81]]}, "structure_after_r2SCAN": {"cell_angstrom": [10.5, 10.5, 29.0], "elements": "O O O O O O Si O Si Si Si O O O O O Si Si Si O O O O O O Si Si Si O O O Si O O O O Si O O O O Si O O O O Si Si O O Si Si O O Si O O O O O Si Si Si Si O O O Si O O O Si O O Hf O O Hf Hf Hf O O O Hf O O O O Hf O O O Hf O O Hf O O O O Hf O Hf O O Hf O O O O O O Hf Hf Hf O Hf Hf O O O Hf Hf O Hf O O O Hf O Hf O O O O O O O O Hf Hf O O Hf O O O Sr Sr Sr Sr O Ca O O Sr Sr O O Ca", "tags": "0100011001001011101011011001110111101000011011110111000011000001101010102222111211211221221221212221112212222111221111111222111212112121212222111111111111111111", "positions_angstrom": [[2.609, 7.785, 8.416], [2.803, 3.738, 11.673], [5.663, 5.964, 8.633], [4.306, 8.141, 6.468], [8.296, 1.01, 6.304], [6.177, 5.9, 11.777], [10.546, 10.307, 12.509], [8.242, 5.737, 7.628], [5.286, 4.387, 8.567], [8.496, 2.6, 11.243], [10.488, 8.053, 6.582], [6.395, 3.799, 7.557], [3.904, 1.479, 12.846], [2.153, 3.563, 5.848], [5.06, 4.032, 10.125], [1.546, 9.939, 9.026], [3.592, 3.132, 12.864], [8.825, 5.439, 6.141], [1.279, 8.328, 9.198], [3.838, 4.085, 7.905], [4.987, 0.884, 10.511], [9.46, 3.399, 12.339], [0.274, 1.742, 6.137], [7.274, 3.626, 11.151], [6.039, 10.312, 12.697], [6.728, 1.001, 6.634], [0.624, 3.317, 6.382], [2.761, 8.796, 13.083], [7.786, 6.922, 9.866], [10.427, 0.073, 10.918], [6.477, 1.127, 8.262], [5.893, 0.122, 9.403], [8.83, 5.961, 11.999], [7.084, 9.891, 10.262], [5.193, 3.76, 12.838], [6.797, 8.0, 7.652], [0.231, 3.314, 9.464], [1.538, 8.068, 6.064], [9.853, 0.628, 8.332], [2.889, 5.972, 6.392], [6.051, 10.086, 6.21], [10.112, 4.882, 11.96], [1.175, 2.02, 9.722], [4.785, 4.361, 5.488], [3.547, 9.562, 11.809], [0.309, 4.633, 10.458], [4.588, 0.294, 11.971], [0.504, 0.553, 9.495], [9.567, 6.902, 5.844], [9.224, 2.746, 9.8], [7.528, 9.988, 11.878], [7.542, 6.785, 11.429], [9.976, 4.324, 5.812], [4.895, 9.647, 8.532], [7.15, 6.618, 8.445], [6.222, 2.207, 5.651], [3.068, 7.212, 13.021], [1.117, 7.737, 10.629], [7.487, 4.775, 5.378], [0.604, 3.731, 7.936], [3.409, 4.463, 6.371], [5.507, 8.925, 7.214], [6.265, 3.812, 5.937], [5.89, 4.298, 11.486], [0.596, 5.449, 13.035], [0.049, 7.833, 8.233], [7.988, 1.202, 11.798], [2.859, 7.511, 6.832], [7.287, 8.189, 12.158], [9.984, 9.557, 6.233], [8.987, 9.73, 12.79], [9.77, 0.587, 6.725], [9.297, 4.399, 21.277], [2.304, 9.65, 21.284], [7.548, 11.063, 21.762], [4.048, 2.004, 23.291], [0.533, 5.712, 19.624], [4.025, 1.317, 17.888], [2.087, 4.408, 19.113], [5.799, 3.151, 22.865], [2.1, 5.447, 17.46], [7.273, 1.896, 15.929], [4.053, 9.695, 23.242], [0.741, 1.566, 17.949], [4.091, 8.136, 19.395], [2.301, 6.928, 21.474], [7.55, 7.254, 23.286], [9.32, 8.36, 17.298], [7.549, 5.813, 21.761], [2.3, 4.4, 21.28], [9.289, 0.701, 17.754], [5.802, 4.397, 21.278], [4.049, 11.063, 21.766], [5.629, 8.073, 17.313], [9.299, 9.648, 21.28], [7.573, 7.124, 17.264], [0.551, 7.254, 23.288], [5.798, 1.676, 21.476], [7.55, 2.005, 23.287], [0.582, 10.822, 19.65], [0.511, 7.032, 17.51], [2.418, 7.973, 17.542], [9.298, 3.151, 22.862], [4.051, 4.446, 23.236], [4.058, 10.716, 19.634], [2.302, 8.399, 22.866], [2.3, 1.678, 21.476], [0.549, 2.006, 23.289], [4.051, 7.252, 23.287], [5.46, 2.758, 18.16], [0.646, 6.981, 15.6], [4.065, 5.304, 19.353], [0.55, 11.065, 21.765], [4.05, 5.813, 21.76], [9.295, 9.531, 19.051], [7.475, 7.288, 15.313], [6.021, 4.42, 19.138], [4.035, 6.751, 17.615], [7.556, 5.653, 19.708], [2.28, 10.668, 17.599], [2.629, 2.638, 18.429], [5.8, 8.4, 22.862], [2.3, 3.151, 22.864], [0.549, 9.696, 23.24], [5.776, 9.261, 19.165], [5.838, 10.667, 17.673], [4.206, 1.511, 15.95], [9.299, 1.675, 21.474], [2.325, 9.288, 19.15], [5.798, 9.648, 21.277], [7.396, 1.542, 17.896], [7.512, 10.826, 19.636], [5.8, 6.925, 21.472], [0.689, 2.091, 16.092], [7.547, 9.696, 23.237], [9.225, 5.741, 17.509], [7.55, 4.447, 23.238], [10.758, 3.289, 18.868], [0.547, 4.447, 23.235], [0.549, 5.815, 21.762], [9.3, 8.4, 22.865], [9.3, 6.927, 21.474], [0.503, 8.365, 19.192], [9.282, 4.633, 19.17], [3.523, 9.452, 14.358], [7.559, 8.317, 19.074], [1.12, 9.135, 13.006], [5.235, 3.715, 15.706], [5.343, 7.276, 14.076], [2.568, 5.963, 10.969], [5.739, 10.411, 15.284], [7.831, 3.263, 18.812], [2.293, 1.11, 14.838], [4.174, 6.071, 15.727], [3.078, 3.442, 14.345], [9.591, 7.511, 14.024], [9.367, 2.279, 14.699], [0.402, 1.056, 13.404], [6.124, 5.486, 17.491], [2.144, 5.575, 14.78]]}, "run_times": ["melt and quench of 2 cells with the learned potential PET-MAD, 64 runs (160 atoms): 2,532 to 5,174 s each on 4 vCPUs (AMD EPYC, Intel Xeon).", "r²SCAN relaxation, 127 runs (160 atoms): 103 to 1,049 s each on 16 vCPUs (AMD EPYC, Intel Xeon).", "HSE06 single point, 4 runs (160 atoms): 415 to 643 s each on 16 vCPUs (AMD EPYC)."]}